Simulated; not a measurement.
{"formula": "Ba2BiNbO6", "space_group": "R-3", "property": "band gap under pressure", "method": {"name": "r²SCAN, from cells of slightly less and more volume with the shape and atoms relaxed, at 0 K", "program": "dft", "known_error": "In our tests of r²SCAN on nine mostly stiff crystals without moments, the gap's dE/d ln V was on average 1.0 eV from the measured one and its dE/dP 7 meV per GPa, though a soft crystal's error per GPa can be many times that."}, "notes": ["The slopes leave out spin–orbit coupling, which can change them.", "The remaining notes are on the crystal's structure and ground state.", "With spin–orbit coupling a gap in r²SCAN is usually too narrow, so it needn't be nearer the real one than the gap without."], "caution": "Some of these results are doubtful; see the notes after them.", "values": {"gap_slope_with_pressure_meV_per_GPa": -24.6, "gap_slope_with_log_volume_eV": 3.28, "least_direct_gap_slope_with_log_volume_eV": 3.3, "hydrostatic_bulk_modulus_GPa": 134}, "structure": {"cell": {"a": 6.095, "c": 14.709}, "sites": [["Ba", "6c", 0, 0, 0.2512], ["Bi", "3a", 0, 0, 0], ["Nb", "3b", 0, 0, 0.5], ["O", "18f", 0.0297, 0.4612, 0.2446]], "relaxed_in": "r²SCAN", "starting_structure": "a calculated one from the Materials Project"}, "ground_state": {"method": "r²SCAN", "program": "dft", "energy_above_hull_meV_per_atom": 22, "band_gap_eV": 2.43, "band_gap_with_spin_orbit_eV": 2.08, "magnetic_order": "none"}, "notes_on_the_results": {"notes": ["With 2% less and more volume (steps of 0.02 in ln V), and the shape and atoms relaxed, the pressure changes by +2.79 and −2.55 GPa, which is a bulk modulus of 134 GPa. Each 1% of volume changes a by 0.29% and c by 0.43%.", "The r²SCAN gap changes by −68 meV when squeezed and by +63 meV when stretched, so dE/d ln V is 3.28 eV and dE/dP is −24.6 meV per GPa.", "The least direct gap changes by −68 meV when squeezed and by +64 meV when stretched, so its dE/d ln V is 3.30 eV and its dE/dP is −24.7 meV per GPa.", "Its elastic constants didn't settle whether the structure is mechanically stable, and these results are for it with its symmetry kept.", "The remaining notes are on the crystal's structure and ground state.", "Without spin–orbit coupling, a wide gap in r²SCAN of an oxide of Bi is typically within about 10% of the measured edge of absorption."]}, "run_times": {"this_property": ["r²SCAN relaxation in a fixed cell, 5 runs (10 atoms, 6×6×6 k-mesh): from 5 s (1 step) to 16 s (4 steps) on 16 vCPUs, summing to 46 s.", "r²SCAN single point with band energies, 3 runs (10 atoms, 4×4×4 k-mesh, bands at 43 k-points): 8 to 16 s each on 4 vCPUs (Intel Xeon), summing to 33 s.", "Together these used 14 vCPU-minutes."]}}